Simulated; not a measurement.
{"material": "amorphous ZrSiO₄", "defect": "Ti in place of Zr", "method": "These results are calculated by density functional theory, in the hybrid HSE06 unless a key names another functional. The film is modelled by 6 periodic cells, with no surface, which were chosen from 8 for a low energy, a wide gap and few dangling bonds. First the learned potential PET-MAD-S 1.6 quenched them from the melt at about 70 K/ps, with springs to keep hot anions from pairing. r²SCAN then aged each by keeping whichever of over 100 local disturbances lowered it, and r²SCAN+rVV10 relaxed it to zero stress. Plain r²SCAN then relaxed its atoms once more. Each site is a random Zr atom of a cell. The film only relaxes about the defect, and isn't melted or annealed with it, so an impurity that was there during growth may be bonded otherwise. Our plane-wave PAW DFT code relaxed each charge at fixed volume and spin, first in r²SCAN (500 eV) from distorted starts and from the neighbouring charges' structures, and then in HSE06 (450 eV) from the best of those, at Γ. Spin–orbit coupling and zero-point motion are left out. Charged cells have Kumagai and Oba's correction, and vertical levels that of Gake et al., both in our own code, with the film's dielectric constants from perturbation theory in r²SCAN, at Γ in one to three of its cells.", "known_error": "In our tests, mostly on vacancies, H and main-group guests in oxides and nitrides, a site's thermodynamic level in HSE06 moved by 0.05 eV in VASP at the same structures (root mean square), by 0.2 in a cell four times as large, and by 0.2 with 60% more starts, which moved a mean of six sites by 0.1. Most hardly moved, and a few by 1 eV or more. Those starts moved HSE06's vertical levels by 0.4 eV, and formation energies in both HSE06 and r²SCAN by 0.2, apart from two sites in Si₃N₄. Where we compared them, HSE06's gaps of such cells lay from about 1.5 eV under measured ones (SiO₂ and AlN) to about 1 over (Nb₂O₅), so whether a level near an edge is in a real film's gap isn't settled.", "check_against_measurements": "In HSE06, eleven vertical levels in amorphous oxides were 0.9 eV from measured absorption, photoemission and detrapping energies (root mean square), which misses our bar of 0.6, though an absorption also has the attraction that these leave out. The error in a change was 1.2 eV, against 2.1 for predicting none. HSE06's thermodynamic levels in two silicate glasses failed against redox potentials in melts: under 80% of pairs were in order, and changes were worse than predicting none. A melt compensates each charge and these cells don't, and the errors follow the defect's charge, by about 1 eV for each unit.", "definitions": "A level is the Fermi level at which two relaxed charges are equal in energy, whatever barrier lies between them. A vertical level keeps the atoms of its first charge, and has no attraction between electron and hole. Each method's edges are its own highest filled and lowest empty levels of the same cell with nothing added. They can be tail states, and they and the film's own traps can lie on the miscoordinated atoms that a fast quench leaves. U is the level at which a charge gains an electron less that at which it loses one. It is given only at sites where every carrier is on or beside the defect, and the spin on the Ti changes in both steps with no bond between anions made or broken, so its mean needn't be the difference of the mean levels. A carrier counts as spread if under about half of it lies in a sphere of 15 atoms' volume. So small a cell can't hold a shallow, hydrogen-like state. A state with no unpaired electron is spin-restricted. Each method has its own state of each charge, which is the lowest that it found, except that one with a spread carrier has to be 0.7 eV lower to count, and one with a carrier trapped elsewhere 0.5 eV. Charges that weren't tried can be lower, as the film itself can trap further carriers. A bond is any contact within 0.45 Å of the covalent radii's sum that no third atom bridges at over 80°. Formation energies have the Fermi level at the method's own valence edge, and exchange atoms with ω-Ti and ω-Zr. They leave out what the glass itself gained, where undoing the defect shows a gain. If the Ti held all the change, its formal valence would be the charge plus 4. An atom's spin or share is that in its Voronoi cell.", "charges_tried": ["+1", "0", "−1", "−2"], "site": "1 of 6", "place_angstrom": [7.69, 2.56, 6.78], "bonds_of_the_Zr_that_was_there_in_r2scan": "O at 1.97, O at 2.00, O at 2.01, O at 2.12, O at 2.14 Å", "the_host_cells_atoms_by_number_of_bonds_in_r2scan": {"O": {"2": 33, "3": 36, "4": 3}, "Si": {"4": 18}, "Zr": {"5": 2, "6": 8, "7": 8}}, "structure_before_relaxing_made_from_the_r2scan_host": {"lattice_angstrom": [[11.084, 0.265, -0.068], [0.266, 10.973, -0.042], [-0.077, -0.032, 11.637]], "positions_angstrom": {"O1": [9.82, 7.13, 3.69], "O2": [6.81, 10.39, -0.11], "O3": [0.65, 6.3, 7.88], "O4": [3.04, 5.74, 3.39], "O5": [5.1, 5.88, 1.93], "O6": [3.77, 9.4, 2.96], "O7": [9.84, 10.8, 1.28], "O8": [6.15, 8.23, 4.03], "O9": [10.54, 1.87, 10.4], "O10": [9.14, 4.56, 3.2], "O11": [3.61, 0.54, 6.44], "O12": [2.41, 5.33, 5.92], "O13": [9.44, 2.36, 5.81], "O14": [3.63, 9.75, 8.67], "O15": [0.62, 1.64, 1.38], "O16": [1.26, 1.11, 7.42], "O17": [5.19, 9.36, 6.3], "O18": [3.4, 1.99, 8.78], "O19": [8.19, 1.02, 10.53], "O20": [6.31, 7.93, 1.06], "O21": [9.7, 0.48, 8.25], "O22": [0.41, 2.14, 4.1], "O23": [9.75, 4.09, 0.67], "O24": [5.47, 8.5, 10.26], "O25": [9.22, 1.44, 3.34], "O26": [6.6, 11.03, 8.93], "O27": [5.15, 2.72, 3.49], "O28": [2.81, 7.47, 1.52], "O29": [5.91, 5.91, 10.99], "O30": [4.7, 3.52, 0.77], "O31": [2.58, 11.62, 3.25], "O32": [2.23, 10.15, 1.15], "O33": [3.21, 5.61, 11.14], "O34": [-0.2, 10.83, 5.17], "O35": [10.44, 7.26, 10.0], "O36": [5.66, 1.77, 10.92], "O37": [8.77, 8.61, 8.5], "O38": [7.02, 0.33, 2.56], "O39": [8.23, 7.01, 6.43], "O40": [6.8, 1.05, 5.56], "O41": [7.72, 5.67, 1.35], "O42": [0.64, 8.27, 0.5], "O43": [2.64, 7.86, 10.18], "O44": [11.5, 5.07, 9.98], "O45": [0.98, 8.96, 3.02], "O46": [5.12, 11.03, 4.19], "O47": [3.79, 7.74, 5.06], "O48": [10.28, 8.83, 6.35], "O49": [7.5, 3.05, 1.66], "O50": [4.28, 0.6, 1.42], "O51": [0.59, 4.91, 3.74], "O52": [8.47, 2.7, 8.61], "O53": [1.67, 10.47, 10.31], "O54": [1.19, 5.09, 0.95], "O55": [7.66, 9.38, 6.22], "O56": [7.71, 4.5, 6.45], "O57": [4.53, 4.56, 9.02], "O58": [5.95, 7.52, 7.99], "O59": [5.62, 3.04, 6.74], "O60": [8.12, 8.2, 10.94], "O61": [3.11, 2.89, 6.31], "O62": [2.38, 3.17, 2.58], "O63": [5.27, 5.6, 5.72], "O64": [3.52, 6.6, 7.83], "O65": [8.94, 9.84, 3.62], "O66": [9.41, 5.48, 8.22], "O67": [10.05, 5.34, 5.6], "O68": [1.21, 8.91, 8.28], "O69": [1.12, 7.1, 4.92], "O70": [1.86, 9.39, 5.95], "O71": [2.33, 3.05, 11.3], "O72": [10.15, 9.88, 10.37], "Si73": [9.38, 8.56, 10.0], "Si74": [1.81, 5.68, 4.46], "Si75": [3.42, 10.78, 2.12], "Si76": [9.24, 1.53, 9.41], "Si77": [8.89, 5.51, 6.68], "Si78": [2.78, 1.64, 7.34], "Si79": [8.79, 8.51, 6.91], "Si80": [10.12, 5.56, 3.99], "Si81": [6.32, 6.26, 0.89], "Si82": [6.64, 0.58, 10.47], "Si83": [10.74, 6.03, 8.91], "Si84": [1.71, 8.65, 1.64], "Si85": [10.19, 1.62, 4.61], "Si86": [8.52, 4.29, 1.71], "Si87": [2.29, 9.29, 9.44], "Si88": [1.38, 1.95, 2.82], "Si89": [8.92, 11.12, 2.53], "Si90": [6.65, 8.75, 11.36], "Zr91": [0.4, 3.31, -0.05], "Zr92": [5.95, 7.39, 5.97], "Zr93": [6.93, 10.21, 4.43], "Zr94": [1.34, 6.52, 11.27], "Zr95": [3.6, 9.84, 5.12], "Zr96": [5.77, 2.05, 1.76], "Zr97": [4.45, 6.58, 9.76], "Zr98": [10.69, 8.82, 4.27], "Zr99": [4.88, 1.88, 5.24], "Zr100": [4.35, 7.42, 3.09], "Zr101": [1.96, 7.36, 6.81], "Zr102": [3.2, 4.63, 1.51], "Zr103": [4.08, 3.05, 10.37], "Zr104": [0.37, 10.51, 7.14], "Zr105": [11.0, 0.06, 11.61], "Zr106": [4.13, 4.61, 6.97], "Zr107": [5.52, 9.49, 8.31], "Ti108": [7.69, 2.56, 6.78]}}, "gap_in_hse06_ev": 5.65, "gap_in_r2scan_ev": 4.43, "levels": [{"charges": "+1/0", "above_valence_edge_in_hse06_ev": 0.93, "below_conduction_edge_in_hse06_ev": 4.72, "above_valence_edge_in_r2scan_ev": 0.15, "notes_on_hse06": ["Here the spin changes on the atoms beside the Ti, and hardly on the Ti itself."]}, {"charges": "0/−1", "above_valence_edge_in_hse06_ev": 4.85, "below_conduction_edge_in_hse06_ev": 0.8, "above_valence_edge_in_r2scan_ev": 4.32}, {"charges": "−1/−2", "above_valence_edge_in_hse06_ev": 5.41, "below_conduction_edge_in_hse06_ev": 0.24, "above_valence_edge_in_r2scan_ev": 4.54, "notes_on_hse06": ["Here a carrier lies mainly on the film's atoms beyond the defect's first neighbours at charge −2, in a trap that the film has anyway or that the defect made."]}], "vertical_levels": [{"from_charge": "+1", "to_charge": "0", "above_valence_edge_in_hse06_ev": 2.69, "below_conduction_edge_in_hse06_ev": 2.96}, {"from_charge": "−1", "to_charge": "0", "above_valence_edge_in_hse06_ev": 3.51, "below_conduction_edge_in_hse06_ev": 2.14}], "states_in_hse06": [{"charge": "+1", "unpaired_electrons": 1, "carriers": "on or beside the defect", "lowest_of_the_charges_tried_at_fermi_levels": "below 0.93 eV", "formation_energy_in_r2scan_ev": 1.01, "correction_included_in_hse06_ev": 0.07, "bonds_of_the_added_Ti": "O at 1.81, O at 1.81, O at 1.83, O at 1.93, O at 2.24 Å", "atoms_with_most_spin": [{"atom": "O59", "spin": 0.85, "from_the_added_atom_angstrom": 2.2, "bonds": "Zr at 2.22, Ti at 2.24, Zr at 2.31 Å"}], "other_minima": [{"uncorrected_energy_over_this_in_hse06_ev": 0.29, "unpaired_electrons": 1, "carriers": "some trapped elsewhere in the film"}], "unpaired_electrons_tried_in_either_method": [1], "starts": {"HSE06": 3, "r²SCAN": 9}, "largest_force_ev_per_angstrom": 0.034, "relaxed_positions_of_atoms_that_moved_over_0.15_angstrom": {"O40": [6.91, 1.18, 5.68], "O52": [8.45, 2.52, 8.39], "O55": [7.73, 9.27, 6.1], "O56": [7.76, 4.3, 6.36], "O59": [5.8, 3.23, 6.88], "O61": [3.34, 2.94, 6.44], "Zr106": [4.1, 4.79, 7.02], "Ti108": [7.91, 2.5, 6.66]}}, {"charge": "0", "unpaired_electrons": 0, "lowest_of_the_charges_tried_at_fermi_levels": "above 0.93 eV and below 4.85 eV", "formation_energy_in_r2scan_ev": 1.17, "bonds_of_the_added_Ti": "O at 1.82, O at 1.83, O at 1.88, O at 2.00, O at 2.02 Å", "unpaired_electrons_tried_in_either_method": [0], "starts": {"HSE06": 1, "r²SCAN": 8}, "largest_force_ev_per_angstrom": 0.04, "relaxed_positions_of_atoms_that_moved_over_0.15_angstrom": {"O52": [8.36, 2.54, 8.37]}}, {"charge": "−1", "unpaired_electrons": 1, "carriers": "on or beside the defect", "lowest_of_the_charges_tried_at_fermi_levels": "above 4.85 eV and below 5.41 eV", "formation_energy_in_r2scan_ev": 5.49, "correction_included_in_hse06_ev": 0.24, "bonds_of_the_added_Ti": "O at 1.90, O at 1.92, O at 1.99, O at 2.14, O at 2.15 Å", "atoms_with_most_spin": [{"atom": "Ti108", "spin": 0.9}], "unpaired_electrons_tried_in_either_method": [1], "starts": {"HSE06": 2, "r²SCAN": 9}, "largest_force_ev_per_angstrom": 0.011}, {"charge": "−2", "unpaired_electrons": 2, "carriers": "some trapped elsewhere in the film", "lowest_of_the_charges_tried_at_fermi_levels": "above 5.41 eV", "formation_energy_in_r2scan_ev": 10.02, "correction_included_in_hse06_ev": 0.71, "bonds_of_the_added_Ti": "O at 1.91, O at 1.92, O at 2.00, O at 2.12, O at 2.14 Å", "atoms_with_most_spin": [{"atom": "Ti108", "spin": 0.9}, {"atom": "Zr100", "spin": 0.57, "from_the_added_atom_angstrom": 6.8, "bonds": "O at 2.08, O at 2.10, O at 2.13, O at 2.25, O at 2.27, O at 2.44, O at 2.79 Å"}, {"atom": "Zr92", "spin": 0.13, "from_the_added_atom_angstrom": 5.2, "bonds": "O at 1.93, O at 2.08, O at 2.10, O at 2.18, O at 2.19, O at 2.43 Å"}], "other_minima": [{"uncorrected_energy_over_this_in_hse06_ev": 0.42, "unpaired_electrons": 2}, {"uncorrected_energy_over_this_in_hse06_ev": 0.72, "unpaired_electrons": 0, "carriers": "on or beside the defect"}], "unpaired_electrons_tried_in_either_method": [0, 2], "starts": {"HSE06": 3, "r²SCAN": 17}, "largest_force_ev_per_angstrom": 0.034, "relaxed_positions_of_atoms_that_moved_over_0.15_angstrom": {"O17": [5.36, 9.45, 6.27], "O47": [3.83, 7.79, 5.24], "O55": [7.82, 9.48, 6.2], "Zr100": [4.52, 7.43, 3.11]}}]}